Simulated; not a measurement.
{"formula": "Ga2SnGeS6", "space_group": "Fdd2", "property": "relaxed structure and ground state", "method": {"name": "optB86b-vdW", "program": "VASP 6.6.1", "in_general": "The crystal is relaxed with density functional theory in VASP, a plane-wave PAW code, using optB86b-vdW, a nonlocal van der Waals functional, with spin. DFT starts from a learned potential's guess (PET-MAD or PET-OMat) where that lies near the starting structure, and from the starting structure too where the guess goes far. A few collinear magnetic orders are tried wherever a moment survives, and the relaxation keeps the starting symmetry unless such an order lowers it. All this is at 0 K, for perfectly ordered crystals, without zero-point energy, spin–orbit coupling or a Hubbard U. VASP gives the energies, forces and stresses, and our own optimiser moves the atoms and the cell, with the stress corrected for the finite cutoff."}, "structure": {"cell": {"a": 7.216, "b": 45.114, "c": 11.65}, "sites": [["Ga", "16b", 0.0099, 0.1843, 0], ["Ga", "16b", 0.0255, 0.1339, 0.2297], ["Sn", "16b", 0.0389, 0.326, 0.1038], ["Ge", "8a", 0, 0, 0.3151], ["Ge", "8a", 0, 0, 0.8016], ["S", "16b", -0.0041, 0.0402, 0.2045], ["S", "16b", 0.0168, 0.3703, 0.9236], ["S", "16b", -0.0048, 0.1438, 0.8901], ["S", "16b", 0.0089, 0.255, 0.18], ["S", "16b", 0.0188, 0.0394, 0.6838], ["S", "16b", 0.0915, 0.1819, 0.1882]], "relaxed_in": "optB86b-vdW", "starting_structure": "a calculated one from the Materials Project", "before_relaxation": {"space_group": "Fdd2", "cell": {"a": 7.259, "b": 45.747, "c": 12.06}, "sites": [["Ga", "16b", 0.0099, 0.183, 0], ["Ga", "16b", 0.0344, 0.1339, 0.2278], ["Sn", "16b", 0.0325, 0.3236, 0.0823], ["Ge", "8a", 0, 0, 0.3041], ["Ge", "8a", 0, 0, 0.7956], ["S", "16b", 0.0023, 0.0402, 0.2004], ["S", "16b", 0.0024, 0.3684, 0.9187], ["S", "16b", 0.0046, 0.1435, 0.8942], ["S", "16b", 0.0065, 0.2548, 0.1655], ["S", "16b", 0.0135, 0.0392, 0.6837], ["S", "16b", 0.0911, 0.1813, 0.1804]]}}, "values": {"volume_Å3_per_atom": 23.7, "density_g_per_cm3": 3.66, "formation_energy_eV_per_atom": -0.534, "band_gap_eV": 1.21, "least_direct_gap_eV": 1.21, "magnetic_order": "none"}, "notes_on_the_results": {"notes": ["Relaxed Ga₂SnGeS₆: space group Fdd2, 40 atoms in the primitive cell, 23.70 Å³ per atom, 3.66 g/cm³", "Neighbours: Ga1 and Ga2 have 4 S at 2.23 to 2.34 Å [GaS₄ tetrahedron, angles 98 to 122°]. Sn has 6 S at 2.86 to 3.33 Å [1 more S at 3.46 Å]. Ge1 and Ge2 have 4 S at 2.23 to 2.31 Å [GeS₄ tetrahedron, angles 99 to 121°]. S1 and S5 have 1 Ge at 2.23 to 2.25 Å, 1 Ga at 2.29 to 2.34 Å (Ge–S–Ga 99 to 105°) and 1 Sn at 2.93 to 3.14 Å. S2 has 2 Ga at 2.29 Å (100° apart) and 2 Sn at 2.90 and 3.22 Å. S3 has 2 Ga at 2.23 and 2.27 Å (103° apart). S4 has 2 Ge at 2.30 and 2.31 Å (103° apart) and 1 Sn at 3.33 Å. S6 has 2 Ga at 2.27 Å (101° apart) and 1 Sn at 2.86 Å. The shortest Ga–Ge distance is 3.49 Å, Ga–Sn 3.50 Å, Ga–Ga 3.51 Å, Ge–Ge 3.61 Å and Sn–Ge 3.80 Å.", "DFT ends in this structure both from the starting structure and from a learned potential's guess.", "Formation energy: −0.534 eV per atom, from α-Ga (space group Cmce), white Sn (space group I4_1/amd; optB86b-vdW puts this form 23 meV per atom lower than grey Sn), Ge (space group Fd-3m) and orthorhombic S₈ (space group Fddd).", "Magnetism: no moments survive from a start with parallel spins.", "Band gap (optB86b-vdW): 1.21 eV, direct, at Γ."]}, "run_times": {"this_calculation": ["The learned potential PET-MAD, first guess at the structure, which DFT may not use (40 atoms): 12 s on 4 vCPUs (Intel Xeon).", "VASP, optB86b-vdW single point, 3 runs (40 atoms): from 5.9 min (9 k-points, spin-polarised, light settings) to 11 min (25 k-points) on 32 vCPUs, summing to 24 min.", "The learned potential PET-OMat, finite-difference Hessian to precondition DFT's relaxation, 2 runs (40 atoms): 14 to 16 s each on 4 vCPUs (AMD EPYC).", "VASP, optB86b-vdW relaxation, 2 runs (40 atoms, 9 k-points): 9.2 min (4 steps) and 14 min (5 steps) on 32 vCPUs (AMD EPYC).", "VASP, optB86b-vdW single point with band energies (40 atoms, 15 k-points, bands at 51 k-points): 28 min on 32 vCPUs (AMD EPYC).", "Together these used 40 vCPU-hours."]}}